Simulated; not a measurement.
{"formula": "Ba2Pd6BiTe", "space_group": "C2/m", "property": "orbital make-up of the electronic states", "method": {"name": "r²SCAN+rVV10, with Löwdin's projections of the states", "program": "our DFT code", "known_error": "In our tests on 61 crystals, our DFT code and VASP agreed within 0.05 eV on a centre and 1 point on a share nine times in ten, but another choice of orbitals often changes a share by 10 to 60% of itself, and typically moves a centre by 0.1 eV, or by 0.3 for an early metal's d and 0.7 for a metal's p."}, "notes": ["Our DFT code projects the states on free atoms' orbitals, made orthogonal by Löwdin's method, and our own script averages over energy, so counts and shares are approximate.", "A shell's centre is the mean energy of the middle 80% of its filled states, over all its element's atoms, and its marks are the means around their 10% and 90% points. Its count includes its share of the bonds, so a formally empty shell has one too.", "Energies are from the Fermi level, and states are counted down to −12 eV, or −17 for Ba 5p, Bi 6s, Bi 6p, Te 5s and Te 5p. A shell may have gaps between its marks, so its centre is a mean and needn't be a level. Weight in a distant band can pull a mark far out, and the centre too.", "Densities of states are of both spins, and are converged to about 5%, except beside narrow peaks and in dips. Those at the Fermi level are averaged over about 0.1 eV, so beside a steep edge they take in its tail.", "The rest of the states lies in shells that aren't named, such as most elements' outer s, or in no orbital, as between the atoms. Most metals' empty p shells aren't projected on, so their neighbours' counts and shares take in part of that weight.", "The empty d shell of Ba is projected on for the shares, and not for the counts.", "The d shell of Ba is wide enough to take in part of the neighbours' states, so its weight at the Fermi level can be too high.", "These states are calculated without spin–orbit coupling, which would split Ba 5p, Bi 6p and Te 5p."], "structure": {"cell": {"a": 12.963, "b": 5.659, "c": 8.923, "beta": 132.68}, "sites": [["Ba", "4i", 0.2467, 0, 0.7836], ["Pd", "4i", 0.2507, 0, 0.4056], ["Pd", "8j", 0.0158, 0.2515, 0.2678], ["Bi", "2a", 0, 0, 0], ["Te", "2d", 0, 0.5, 0.5]], "relaxed_in": "r²SCAN+rVV10", "starting_structure": "a calculated one from the Alexandria database"}, "values": {"filled_shells": {"Ba 5p": {"electrons_per_atom": 6.0, "centre_eV": -13.74, "lower_mark_eV": -13.9, "upper_mark_eV": -13.3}, "Pd 4d": {"electrons_per_atom": 9.5, "centre_eV": -2.75, "lower_mark_eV": -4.3, "upper_mark_eV": -1.4}, "Bi 6s": {"electrons_per_atom": 1.6, "centre_eV": -11.7, "lower_mark_eV": -12.1, "upper_mark_eV": -8.2}, "Bi 6p": {"electrons_per_atom": 3.7, "centre_eV": -3.25, "lower_mark_eV": -5.5, "upper_mark_eV": -0.5}, "Te 5s": {"electrons_per_atom": 1.7, "centre_eV": -12.69, "lower_mark_eV": -13.6, "upper_mark_eV": -8.2}, "Te 5p": {"electrons_per_atom": 4.4, "centre_eV": -4.4, "lower_mark_eV": -6.5, "upper_mark_eV": -1.0}}, "states_at_the_fermi_level_per_eV_per_atom": 0.36, "mean_states_per_eV_per_atom_in_ranges_from_the_fermi_level": {"−1.5 to 0 eV": 0.59, "−0.3 to 0 eV": 0.42, "0 to 0.3 eV": 0.39, "0 to 1.5 eV": 0.43}, "shares_at_the_fermi_level_percent": {"Pd 4d": 43, "Ba 5d": 15, "Bi 6p": 15, "Te 5p": 7, "Te 5s": 1, "Bi 6s": 1, "the rest": 18}, "states_at_the_fermi_level_per_eV_per_atom_of_its_element": {"Ba 5d": 0.28, "Pd 4d": 0.26, "Bi 6s": 0.039, "Bi 6p": 0.54, "Te 5s": 0.045, "Te 5p": 0.25}}, "ground_state": {"method": "r²SCAN+rVV10", "program": "our DFT code", "energy_above_hull_meV_per_atom": 138, "magnetic_order": "none"}, "notes_on_the_results": {"notes": ["Within 1.5 eV of the Fermi level the density of states, per eV and atom and averaged over about 0.1 eV, is highest (1.35) at the lower end of that range. Within 1.5 eV of the Fermi level it is lowest (0.35) at +0.55 eV."]}, "run_times": {"this_property": ["Our DFT code, r²SCAN+rVV10 single point with density of states, 2 runs (10 atoms, 7×7×7 k-mesh, 14×14×14 k-mesh for the density of states): 2.1 to 3.5 min each on 16 vCPUs (Intel Xeon).", "Of these, the runs added for the analysis of the shells (methods run: r²SCAN+rVV10) used 33 vCPU-minutes.", "Of these, the runs added for the analysis of the Fermi level (methods run: r²SCAN+rVV10) used 56 vCPU-minutes.", "A calculation may also rest on runs that weren't added for it."]}}